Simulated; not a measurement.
{"formula": "Sc2Zn3Ga4", "space_group": "Cmce", "property": "electric field gradients and quadrupole couplings", "method": {"name": "r²SCAN", "program": "dft", "known_error": "In our tests on 74 crystals, 83 quadrupole couplings of various elements lay typically 10% from the measured ones, and within 25% four times in five, though small ones can be far off."}, "notes": ["The gradients are for atoms at rest. Vzz is the tensor's principal value of largest size. A coupling is the size of eQVzz/h, for the isotope's tabulated quadrupole moment Q (Stone, IAEA, INDC(NDS)-0833, 2021). A site's number counts its element's sites in the structure's order."], "caution": "Some of these results are doubtful; see the notes after them.", "structure": {"cell": {"a": 5.525, "b": 14.787, "c": 7.368}, "sites": [["Sc", "8f", 0, 0.1017, 0.3968], ["Zn", "4a", 0, 0, 0], ["Zn", "8e", 0.25, 0.263, 0.25], ["Ga", "8e", 0.25, 0.4362, 0.25], ["Ga", "8f", 0, 0.1709, 0.0191]], "relaxed_in": "r²SCAN", "starting_structure": "a calculated one from the Alexandria database"}, "values": {"sites": {"Sc": {"Vzz_1e21_V_per_m2": 2.69, "asymmetry": 0.1, "isotope": "45Sc", "quadrupole_coupling_size_MHz": 14.3, "highest_NQR_line_MHz": 3.06}, "Zn1": {"Vzz_1e21_V_per_m2": 0.44, "asymmetry": 0.68, "isotope": "67Zn", "quadrupole_coupling_size_MHz": 1.28, "highest_NQR_line_MHz": 0.358}, "Zn2": {"Vzz_1e21_V_per_m2": 3.76, "asymmetry": 0.78, "isotope": "67Zn", "quadrupole_coupling_size_MHz": 11.1, "highest_NQR_line_MHz": 3.04}, "Ga1": {"Vzz_1e21_V_per_m2": 4.48, "asymmetry": 0.65, "Vzz_axis": "at 39° to its shortest bond (to Zn)", "isotope": "69Ga", "quadrupole_coupling_size_MHz": 18.5, "highest_NQR_line_MHz": 9.88}, "Ga2": {"Vzz_1e21_V_per_m2": 3.17, "asymmetry": 0.09, "Vzz_axis": "at 31° to its shortest bond (to Zn)", "isotope": "69Ga", "quadrupole_coupling_size_MHz": 13.1, "highest_NQR_line_MHz": 6.55}}}, "ground_state": {"method": "r²SCAN", "program": "dft", "energy_above_hull_meV_per_atom": 72, "magnetic_order": "none"}, "notes_on_the_results": {"notes": ["By Löwdin's projections, Ga1's p orbital along the axis of Vzz holds 0.77 electrons, and the two across it 0.98 each on average; Ga2's p orbital along the axis of Vzz holds 0.89 electrons, and the two across it 1.01 each on average. These counts move charge from anions to cations, so they compare only between sites with like neighbours, and to about 0.03 electron. In our tests such counts followed large changes of a gradient, but not always those of about 10%.", "At Sc, Zn1 and Zn2, a coarser mesh of k-points may change the gradient by up to a quarter, or by 0.04 × 10²¹ V/m² where it is small."]}, "run_times": {"this_property": ["r²SCAN single point with electric field gradients, 2 runs (18 atoms): 24 s (320 k-points) and 53 s (648 k-points) on 16 vCPUs (Intel Xeon).", "r²SCAN single point (18 atoms, 320 k-points): 47 s on 16 vCPUs (Intel Xeon).", "Together these used 33 vCPU-minutes."]}}